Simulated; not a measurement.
{"formula": "Sr4Ta2O9", "space_group": "P6_3/m", "property": "phonon spectrum", "method": {"name": "harmonic phonons by finite displacements in r²SCAN", "program": "Our DFT code for the forces and phonopy 4.13 for the interpolation, with our own scripts for the force constants and sums", "known_error": "In our tests of r²SCAN, 11 of 136 crystals with a measured structure had an imaginary mode, and in 7 crystals whose lowest mode was at 20i to 73i cm⁻¹, VASP's lay within 9 cm⁻¹ of it."}, "notes": ["The LO–TO splitting is from Born charges and ε∞ found by perturbation theory in our DFT code with r²SCAN.", "The zone's boundary is listed only where a wave doubles the cell.", "A negative frequency is an imaginary one.", "The values leave out spin–orbit coupling.", "The remaining notes are on the crystal's structure and ground state.", "In a wide-gap oxide of Ti, V, Nb, Ta, Mo or W, the gap in r²SCAN is typically 0 to 15% below the measured edge of absorption, by our tests."], "caution": "Some of these results are doubtful; see the notes after them.", "values": {"has_imaginary_modes": true, "most_imaginary_frequency_cm-1": -33, "most_imaginary_at": "K", "highest_frequency_cm-1": 815, "optical_frequencies_at_gamma_cm-1": [41, 46, 46, 46, 46, 53, 53, 59, 68, 93, 101, 105, 105, 110, 110, 120, 120, 126, 133, 139, 139, 154, 157, 157, 171, 171, 173, 173, 176, 176, 179, 179, 181, 181, 186, 194, 199, 199, 201, 201, 209, 239, 243, 245, 275, 315, 316, 316, 316, 316, 321, 333, 342, 342, 352, 352, 362, 362, 368, 368, 373, 378, 383, 454, 454, 455, 455, 464, 464, 465, 465, 520, 543, 543, 603, 650, 650, 650, 650, 658, 658, 658, 658, 774, 806, 810, 815], "frequencies_at_zone_boundary_cm-1": {"M": [9, 17, 23, 39, 56, 61, 69, 75, 77, 80, 84, 92, 93, 93, 102, 105, 110, 110, 112, 114, 118, 126, 137, 143, 145, 149, 150, 151, 157, 159, 159, 160, 165, 177, 178, 184, 189, 190, 193, 199, 204, 214, 222, 225, 235, 251, 252, 253, 278, 283, 334, 335, 339, 340, 343, 346, 358, 359, 362, 364, 365, 367, 371, 373, 436, 436, 452, 452, 458, 458, 463, 464, 488, 494, 500, 500, 513, 515, 660, 662, 662, 665, 679, 690, 744, 761, 772, 781, 800, 804], "L": [15, 15, 33, 33, 62, 62, 66, 66, 79, 79, 86, 86, 94, 94, 103, 103, 110, 110, 117, 117, 124, 124, 140, 140, 145, 145, 151, 151, 157, 157, 159, 159, 168, 168, 187, 187, 189, 189, 194, 194, 208, 208, 223, 223, 245, 245, 253, 253, 280, 280, 334, 334, 341, 341, 349, 349, 352, 352, 364, 364, 367, 367, 372, 372, 436, 436, 452, 452, 458, 458, 464, 464, 491, 491, 500, 500, 514, 514, 661, 661, 664, 664, 684, 684, 752, 752, 777, 777, 802, 802], "A": [27, 27, 27, 27, 43, 43, 53, 53, 53, 53, 67, 67, 97, 97, 107, 107, 107, 107, 128, 128, 128, 128, 130, 130, 166, 166, 166, 166, 172, 172, 173, 173, 173, 173, 181, 181, 181, 181, 200, 200, 200, 200, 209, 209, 240, 240, 268, 268, 316, 316, 316, 316, 319, 319, 346, 346, 346, 346, 366, 366, 366, 366, 374, 374, 388, 388, 454, 454, 454, 454, 465, 465, 465, 465, 543, 543, 603, 603, 650, 650, 650, 650, 658, 658, 658, 658, 804, 804, 813, 813]}, "dispersion_cm-1": {"(ζ, 0, 0)": {"ζ = 0": [0, 0, 0, 41, 46, 46, 46, 46, 53, 53, 59, 68, 93, 101, 105, 110, 110, 120, 120, 120, 126, 133, 139, 147, 154, 157, 157, 171, 171, 173, 173, 176, 179, 179, 179, 181, 181, 186, 194, 199, 201, 201, 209, 220, 239, 243, 245, 275, 315, 316, 316, 316, 321, 333, 342, 342, 349, 352, 352, 362, 368, 368, 373, 378, 383, 425, 454, 455, 455, 462, 464, 464, 465, 465, 520, 543, 543, 603, 650, 650, 651, 658, 658, 658, 658, 760, 773, 806, 810, 815], "ζ = 1/4*": [26, 37, 39, 43, 44, 54, 56, 59, 71, 79, 83, 83, 90, 90, 101, 104, 106, 110, 119, 126, 128, 136, 136, 140, 142, 151, 152, 157, 160, 162, 163, 165, 169, 171, 176, 184, 186, 193, 193, 201, 206, 208, 213, 226, 239, 247, 249, 264, 292, 303, 324, 326, 334, 341, 344, 344, 350, 355, 357, 363, 364, 366, 369, 372, 428, 436, 448, 449, 461, 462, 464, 469, 470, 478, 505, 522, 531, 531, 655, 657, 659, 660, 671, 677, 721, 761, 773, 794, 804, 809], "ζ = 1/2": [9, 17, 23, 39, 56, 61, 69, 75, 77, 80, 84, 92, 93, 93, 102, 105, 110, 110, 112, 114, 118, 126, 137, 143, 145, 149, 150, 151, 157, 159, 159, 160, 165, 177, 178, 184, 189, 190, 193, 199, 204, 214, 222, 225, 235, 251, 252, 253, 278, 283, 334, 335, 339, 340, 343, 346, 358, 359, 362, 364, 365, 367, 371, 373, 436, 436, 452, 452, 458, 458, 463, 464, 488, 494, 500, 500, 513, 515, 660, 662, 662, 665, 679, 690, 744, 761, 772, 781, 800, 804]}, "(ζ, ζ, 0)": {"ζ = 0": [0, 0, 0, 41, 46, 46, 46, 46, 53, 53, 59, 68, 93, 101, 105, 110, 110, 120, 120, 120, 126, 133, 139, 147, 154, 157, 157, 171, 171, 173, 173, 176, 179, 179, 179, 181, 181, 186, 194, 199, 201, 201, 209, 220, 239, 243, 245, 275, 315, 316, 316, 316, 321, 333, 342, 342, 349, 352, 352, 362, 368, 368, 373, 378, 383, 425, 454, 455, 455, 462, 464, 464, 465, 465, 520, 543, 543, 603, 650, 650, 651, 658, 658, 658, 658, 760, 773, 806, 810, 815], "ζ = 1/3": [-33, -23, 40, 40, 69, 69, 71, 74, 79, 80, 81, 81, 92, 92, 100, 100, 111, 111, 120, 120, 122, 122, 123, 134, 134, 134, 153, 153, 167, 168, 168, 169, 175, 177, 177, 182, 192, 192, 197, 197, 200, 201, 218, 231, 240, 240, 257, 257, 281, 281, 343, 343, 343, 351, 351, 352, 355, 355, 358, 358, 366, 366, 381, 385, 404, 404, 458, 458, 464, 464, 464, 466, 491, 491, 498, 498, 508, 508, 670, 670, 674, 675, 675, 681, 749, 759, 774, 774, 800, 800], "ζ = 1/2": [9, 17, 23, 39, 56, 61, 69, 75, 77, 80, 84, 92, 93, 93, 102, 105, 110, 110, 112, 114, 118, 126, 137, 143, 145, 149, 150, 151, 157, 159, 159, 160, 165, 177, 178, 184, 189, 190, 193, 199, 204, 214, 222, 225, 235, 251, 252, 253, 278, 283, 334, 335, 339, 340, 343, 346, 358, 359, 362, 364, 365, 367, 371, 373, 436, 436, 452, 452, 458, 458, 463, 464, 488, 494, 500, 500, 513, 515, 660, 662, 662, 665, 679, 690, 744, 761, 772, 781, 800, 804]}, "(0, 0, ζ)": {"ζ = 0": [0, 0, 0, 46, 46, 46, 46, 53, 53, 59, 67, 68, 99, 101, 105, 105, 110, 110, 120, 120, 126, 133, 139, 139, 154, 157, 157, 171, 171, 173, 173, 176, 176, 179, 179, 181, 181, 194, 199, 199, 201, 201, 201, 209, 239, 243, 259, 275, 315, 316, 316, 316, 316, 321, 342, 342, 352, 352, 362, 362, 368, 368, 373, 378, 383, 391, 454, 454, 455, 455, 464, 464, 465, 465, 543, 543, 603, 603, 650, 650, 651, 651, 658, 658, 658, 658, 802, 806, 810, 815], "ζ = 1/4*": [14, 14, 23, 38, 38, 51, 51, 54, 54, 55, 67, 68, 98, 98, 105, 105, 109, 109, 123, 123, 128, 132, 135, 135, 160, 160, 160, 170, 170, 172, 172, 175, 175, 180, 180, 181, 181, 185, 200, 200, 200, 200, 206, 209, 239, 242, 262, 273, 316, 316, 316, 316, 316, 321, 343, 343, 350, 350, 363, 363, 368, 368, 373, 377, 385, 390, 454, 454, 454, 454, 465, 465, 465, 465, 543, 543, 603, 603, 650, 650, 650, 650, 658, 658, 658, 658, 802, 805, 811, 814], "ζ = 1/2": [27, 27, 27, 27, 43, 43, 53, 53, 53, 53, 67, 67, 97, 97, 107, 107, 107, 107, 128, 128, 128, 128, 130, 130, 166, 166, 166, 166, 172, 172, 173, 173, 173, 173, 181, 181, 181, 181, 200, 200, 200, 200, 209, 209, 240, 240, 268, 268, 316, 316, 316, 316, 319, 319, 346, 346, 346, 346, 366, 366, 366, 366, 374, 374, 388, 388, 454, 454, 454, 454, 465, 465, 465, 465, 543, 543, 603, 603, 650, 650, 650, 650, 658, 658, 658, 658, 804, 804, 813, 813]}}, "density_of_states": {"bin_width_cm-1": 50, "percent_of_modes": [4, 11, 13, 16, 7, 4, 7, 9, 3, 9, 3, 0, 0, 7, 1, 3, 2], "percent_imaginary": 0.8}, "mean_frequency_cm-1": null, "zero_point_energy_meV_per_atom": null, "vibrational_entropy_J_per_K_mol_atoms": null, "isochoric_heat_capacity_J_per_K_mol_atoms": null}, "structure": {"cell": {"a": 5.886, "c": 15.69}, "sites": [["Sr", "2a", 0, 0, 0.25], ["Sr", "2b", 0, 0, 0], ["Sr", "4f", "1/3", "2/3", 0.1374], ["Ta", "4f", "1/3", "2/3", 0.6548], ["O", "6h", 0.4496, 0.04, 0.25], ["O", "12i", 0.0823, 0.3505, 0.6029]], "relaxed_in": "r²SCAN", "starting_structure": "a calculated one from the Materials Project"}, "ground_state": {"method": "r²SCAN", "program": "our DFT code", "energy_above_hull_meV_per_atom": 7, "magnetic_order": "none"}, "notes_on_the_results": {"notes": ["The force constants are from frozen waves at 4 distinct wavevectors, on a superlattice that is at least 11 Å across. One more wave was calculated, where the interpolation was imaginary.", "There are imaginary modes at 1 of the 5 wavevectors that were calculated. The lowest calculated mode is 33i cm⁻¹ at K. It has 73% of its kinetic energy on Sr and 18% on O. Sr moves furthest. So the crystal would distort at 0 K, unless zero-point motion prevents it. Heat can make such a structure stable, which harmonic phonons can't show.", "The optical frequencies at Γ are without the shift of the longitudinal modes, which takes none above the highest.", "The sums over the modes don't count as values, since they need every mode to be real. With every imaginary mode, which is 0.8% of all, taken as a real one of the same size, the sums over the zone give a mean frequency of 305 cm⁻¹, a zero-point energy of 56.7 meV per atom, and at 298 K an entropy of 25.5 and a heat capacity of 20.2 J/(K·mol of atoms). The lowest gap in the spectrum runs from 603 to 650 cm⁻¹.", "The dispersion's lines are in the reciprocal axes of the conventional cell, and run from Γ up to the wave that doubles the primitive cell. A point with * is interpolated, which is least sure for the lowest branches, and can make a real mode imaginary. At ζ = 0 the longitudinal modes have their shift for that direction. A mode with * that lies below the lowest calculated one may be the interpolation's own error. Here the interpolation may well make the lowest modes too soft.", "The remaining notes are on the crystal's structure and ground state.", "The crystal's relaxation began in space group P-1 with 30 atoms in the primitive cell, and ended within 0.03 Å of the higher symmetry of space group P6_3/m.", "The crystal lies 7 meV per atom above another structure of this formula, one from Alexandria in space group P2_1/c."]}, "run_times": {"this_property": ["Our DFT code, r²SCAN single point, 2 runs (30 atoms): 22 s (32 k-points) and 27 s (54 k-points) on 4 vCPUs (AMD EPYC).", "Our DFT code, r²SCAN single point, 93 runs: from 12 s (30 atoms, 32 k-points) to 74 s (90 atoms, 18 k-points) on 16 vCPUs, summing to 49 min.", "Our DFT code, r²SCAN DFPT permittivity and Born charges with their ground state (30 atoms, 24 k-points, further k-points of its own for the field's response): 40 s on 16 vCPUs (AMD EPYC).", "phonopy, phonon spectrum and thermal properties from given force constants (30 atoms): 13 s on 4 vCPUs (Intel Xeon).", "phonopy, phonon density of states from given force constants (30 atoms): 3 s on 4 vCPUs (Intel Xeon).", "phonopy, phonon dispersion from given force constants (30 atoms): 2 s on 4 vCPUs (Intel Xeon).", "Together these used 13 vCPU-hours."]}}